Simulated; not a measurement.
{"property": "binding of a point defect to a dislocation", "host": "BP", "host_structure": "zinc-blende", "dislocation": "30° Shockley partial", "burgers_vector": "1/6⟨112⟩, 1.85 Å long", "line": "⟨110⟩", "glide_plane": "{111}", "core": "B core", "form": "glide set, with its core atoms paired along the line", "defect": "interstitial Li", "series": ["Interstitials at the 30° Shockley partial (B core) in BP, by defect", "Interstitial Li at the dislocations of BP, by dislocation"], "definition": "The defect's energy in the perfect crystal less that at its best place found at the core, each over the same cell without it, so that a positive value means attraction. The defect is defined by the atoms added and removed, and may take any shape. The main value has the Fermi level at the middle of each method's own gap, and on each side the charge that HSE06 makes stable there, among those found. The cores' own bands keep their filling.", "cell": "A periodic cell of 576 atoms, 12.8 Å long along the line, has two straight dislocations of opposite sign, joined by a ribbon of intrinsic stacking fault. Each lies 15 Å from the nearest other, and the cell was strained to cancel its mean stress, except along the line. The two cores are chemically unlike, and can carry opposite charges, which shifts each one's electrostatic potential. One dislocation takes the defect.", "method": "Plane-wave PAW DFT in our DFT code, at 0 K, with no vibrations or spin–orbit coupling. Every run has a cutoff of 330 eV (the middle of its fade, and below the program's default for many elements) and Gaussian smearing of 0.01 eV. r²SCAN relaxed the structures, at its own lattice. The values in HSE06 and a dielectric-dependent r²SCAN hybrid (11.4% exact exchange, which is 1/ε∞ in r²SCAN) are single points on those. Each supercell's energy follows our DFT code's search for lower electronic states, magnetic ones included. The reference is a perfect supercell of 576 atoms with the same length along the line. Forces are under 0.02 eV/Å, at the k-point (¼, ¼, ¼). Charged cells have Kumagai and Oba's correction, with r²SCAN's static permittivity (a mean of 8.8), and the two cells are aligned by the potential at the atoms farthest from the cores. A charge counts only where our own test finds its carriers bound to the defect, and not spread through the cell or along a core. A carrier that only a hybrid's own relaxation would trap is missed.", "search": "At the core the learned potential PET-MAD made 96 relaxations, from unlike hollows and other places and from random leaps. At each charge of the main search another learned potential relaxed 76 starts. In 56 more in all, the interstitial had changed places with a near atom. DFT relaxed 7 structures: the lowest of those, and at other charges its own lowest and some with a bond opened. The perfect crystal was searched likewise, with 5 in DFT.", "known_errors": "This kind of calculation missed its small check against measurements. In Si, r²SCAN binds neutral O 44% and neutral B 90% more strongly than measured, and neutral Au 53% more weakly, though measurements average over sites. A weaker check of sites, mostly against images of nitride alloys, passed with 9 of 10: in eight cases in GaN, AlN and diamond (four from one experiment) r²SCAN puts the solute on the observed side of the core, as its size alone would, and in GaN it picks the dislocation that gathers more Al, but not the one that gathers more Mg. Binding energies in other hosts, and the charge levels, are unchecked. In 15 repeats, a cell with 1.8 times the atoms changed r²SCAN's binding by 0.025 eV (3%) on average, and by up to 0.08 eV (20%) for a charged dopant in GaAs. In 5, a longer line changed it by 0.016 eV (1%) on average. In 29 random cases, two searches from different seeds, one twice as wide and neither with exchanges of atoms, gave main values within 0.05 eV in 25. For a vacancy and an interstitial in SiC they differed by 0.6 and 0.7 eV (19 and 66%). In 6 cases the energy at some charge differed by over 0.1 eV, so the other charges and the levels are less sure. On 67 bindings in 14 semiconductors, r²SCAN in VASP differed by 0.024 eV (2%) on average, and at most by 0.18 eV (43%), for Cu in InP. That leaves out five in which VASP ended in another spin state, and those in which it gave no value. In 58 tests of r²SCAN, PBEsol and RPBE on small cells, these settings gave forces within 0.5% of those at 600 eV with the default cores.", "doubts": ["A charged defect's binding here includes the electrostatic potential of a charged line, which depends on the distance to the other core, and in a real crystal on its screening."], "charge": {"at_the_core": 1, "in_the_perfect_crystal": 1}, "binding_energy_eV": {"r²SCAN": 1.31, "HSE06": 1.31, "dielectric-dependent r²SCAN hybrid": 1.33}, "agreement": "All find attraction. They span 0.02 eV, or 2% of their mean size.", "by_charge": {"+3": {"r²SCAN at the core": "leaves holes in a band", "r²SCAN in the perfect crystal": "not calculated"}, "+1": {"r²SCAN at the core": "5 B + 6 P at 2.27–2.83 Å, 0.0 μB", "r²SCAN in the perfect crystal": "4 B + 6 P at 2.02–2.32 Å, 0.0 μB", "binding_eV": {"r²SCAN": 1.31, "HSE06": 1.31}}, "0": {"r²SCAN at the core": "changes the other dislocation's bonds, probably by passing carriers to it", "r²SCAN in the perfect crystal": "leaves electrons in a band"}, "−1": {"r²SCAN at the core": "changes the other dislocation's bonds, probably by passing carriers to it", "r²SCAN in the perfect crystal": "leaves electrons in a band"}}, "charge_levels": {"about": "Transitions between the charges that count, in eV above the perfect crystal's valence edge, so with no shallow, hydrogen-like ones. HSE06 has only the charges that r²SCAN makes stable, or nearly so, in or near its gap, at the core or in the crystal. The core's are given only within the window in which the clean core stays neutral, as judged by the clean array's bands and by opening a bond to trap two carriers.", "r²SCAN": {"crystal's_gap": 1.42, "in_the_perfect_crystal": "none found", "window": [0.15, 1.15], "at_the_core": "none found", "binding_eV_with_the_Fermi_level_at_the_window's_ends": [1.31, 1.31]}, "HSE06": {"crystal's_gap": 1.96, "in_the_perfect_crystal": "none found", "window": [0.16, 1.69], "at_the_core": "none found", "binding_eV_with_the_Fermi_level_at_the_window's_ends": [1.31, 1.31]}}, "by_place": {"about": "r²SCAN's binding at each unlike place that it relaxed, with the charge +1 there and in the perfect crystal.", "columns": ["x from the core's middle (Å)", "y", "the clean site's volume (% over the crystal's)", "nearest atoms", "binding (eV)"], "rows": [[0.0, 0.8, 2.4, "5 B + 6 P at 2.27–2.83 Å", 1.31], [0.4, -1.3, 4.8, "5 B + 4 P at 2.04–2.52 Å", 0.66], [-1.3, -4.1, 3.9, "4 B + 6 P at 2.02–2.39 Å", 0.34], [3.4, -1.4, 4.4, "4 B + 6 P at 2.06–2.49 Å", 0.32]]}, "structures_in_r²SCAN": {"about": "Of the main states. Atoms are given in Å from the guest, with z along the line, and at the core y normal to {111}. The crystal's nearest neighbours are 1.96 Å apart. An interstitial's clean site is the six nearest atoms of the clean cell. A Löwdin charge depends on its basis, and suits only a comparison of the two places.", "clean_core": {"period_ang": 6.42, "in_6.42_ang_of_line": {"rings_of_3_4_5_or_7_atoms": {"5": 3}, "atoms_without_their_four_usual_neighbours": {"B bonded to 1 B and 3 P": 2}}, "shortest_and_longest_bonds_ang": {"B–P": [1.9, 2.07], "B–B": [1.89, 1.89]}, "least_and_greatest_bond_angle_deg": [88, 128]}, "at_the_core": {"ang_from_the_core's_middle": 0.8, "side": "the extra half-plane's (compressed)", "clean_site's_Voronoi_volume_percent_over_the_crystal's": 2.4, "electron's_potential_energy_at_the_clean_site_over_the_far_atoms'_eV": 0.53, "nearest_atoms": "5 B + 6 P at 2.27–2.83 Å", "host_atoms_that_moved_over_0.3_bonds": 0, "Lowdin_charge_e": 0.79, "moment_added_to_the_cell_muB": 0.0, "charge_correction_eV": 0.1, "atoms": ["Li 0.00 0.00 0.00", "B 0.06 -0.13 2.27", "B 0.09 -0.14 -2.31", "P -1.58 -0.98 -1.44", "P 1.71 -0.99 1.38", "B -0.81 2.30 0.02", "P 0.07 1.76 1.70", "P 0.09 1.75 -1.72", "B -2.49 -0.32 0.23", "B 2.61 -0.31 -0.28", "P -1.64 -0.96 1.93", "P 1.77 -0.98 -1.98", "P -2.63 1.64 0.15", "P 2.77 1.67 -0.17", "B 1.91 2.36 1.49", "B -1.41 -2.92 -1.06", "B 1.51 -2.95 0.99", "B 1.92 2.36 -1.76"]}, "in_the_perfect_crystal": {"nearest_atoms": "4 B + 6 P at 2.02–2.32 Å", "host_atoms_that_moved_over_0.3_bonds": 0, "Lowdin_charge_e": 0.78, "moment_added_to_the_cell_muB": 0.0, "charge_correction_eV": 0.1, "atoms": ["Li 0.00 0.00 0.00", "B 0.95 -0.67 -1.64", "B 0.95 -0.67 1.65", "B -1.90 -0.67 0.00", "B 0.00 2.02 0.00", "P -0.95 -1.34 -1.64", "P 0.95 1.34 -1.64", "P -0.95 -1.34 1.64", "P 0.95 1.34 1.64", "P -1.90 1.34 0.00", "P 1.90 -1.34 0.00"]}}, "run_times": ["r²SCAN relaxation of the host alone in the dipole's cell, with a search for lower electronic states, in our DFT code (576 atoms): 23 s on one H100.", "a search of a defect's sites and shapes, with the learned potential PET-MAD, 2 runs (576 atoms): 463 to 681 s each on 16 vCPUs (AMD EPYC 9755).", "r²SCAN relaxation of the defect in the dipole's cell, with a search for lower electronic states, in our DFT code, 7 runs (577 atoms): 19 to 48 s each on one H100.", "relaxations with a learned potential, and not DFT, 10 runs (577 atoms): 6 to 17 s each on one shared H100.", "HSE06 single point of the defect in the dipole's cell, with a search for lower electronic states, in our DFT code (577 atoms): 34 s on one H100.", "HSE06 single point of the host alone in the dipole's cell, with a search for lower electronic states, in our DFT code (576 atoms): 33 s on one H100.", "r²SCAN relaxation of carriers that the clean core traps, in the dipole's cell, with a search for lower electronic states, in our DFT code, 2 runs (576 atoms): 23 to 29 s each on one H100.", "dielectric-dependent r²SCAN hybrid single point of the defect in the dipole's cell, with a search for lower electronic states, in our DFT code (577 atoms): 41 s on one H100.", "dielectric-dependent r²SCAN hybrid single point of the host alone in the dipole's cell, with a search for lower electronic states, in our DFT code (576 atoms): 44 s on one H100.", "r²SCAN relaxation of the host alone in the perfect supercell, with a search for lower electronic states, in our DFT code (576 atoms): 20 s on one H100.", "r²SCAN relaxation of the defect in the perfect supercell, with a search for lower electronic states, in our DFT code, 5 runs (577 atoms): 18 to 36 s each on one H100.", "HSE06 single point of the defect in the perfect supercell, with a search for lower electronic states, in our DFT code (577 atoms): 33 s on one H100.", "HSE06 single point of the host alone in the perfect supercell, with a search for lower electronic states, in our DFT code (576 atoms): 32 s on one H100.", "dielectric-dependent r²SCAN hybrid single point of the defect in the perfect supercell, with a search for lower electronic states, in our DFT code (577 atoms): 42 s on one H100.", "dielectric-dependent r²SCAN hybrid single point of the host alone in the perfect supercell, with a search for lower electronic states, in our DFT code (576 atoms): 41 s on one H100."]}